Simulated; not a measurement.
{"material": "C2/m Nb₆C₅(021) on P-6m2 TaN(10-10)", "family": "joints between two conductors", "design": {"substrate": "TaN P-6m2", "film": "Nb6C5", "fit": 1}, "method": "One abrupt interface between two stoichiometric slabs in vacuum, at 0 K, with the film strained to the substrate. Indices are on the axes of each space group's standard setting. Each crystal was relaxed beforehand in r²SCAN+rVV10 in VASP. The learned potential PET-MAD ranked its faces and endings, and with D3 chose the arrangement, and but for magnetic metals and some other magnets set the film's thinning and inner displacements and each slab's far face, which DFT holds as they are. r²SCAN+rVV10 in our DFT code (PAW, 480 eV, dipole correction) relaxed up to 6 Å on each side of the interface, and the same atoms of each slab alone, for up to three pairs of endings. The values are those of the pair with the highest work of separation less the cost of its two cuts, which is the potential's less what the bare slabs gain in DFT.", "check_against_measurements": {"summary": "The works were compared with published values for 30 pairs. The 6 pairs of solid elements, whose values rest on estimated surface energies, were 0.27 J/m² off (root mean square), but the 24 of a metal on a carbide, nitride or boride, mostly measured as liquid drops and then raised by 28% (the median by which the solid metals' calculated surface energies exceed their liquids' measured surface tensions), were 1.3 J/m² too high on average, and their differences hardly beat predicting none (1.15 against 1.26 J/m²). The work functions of 41 faces, nearly all of elements, were 0.31 eV off, and 0.11 eV too low on average. Works between other compounds, and the distance, are unchecked. About a fifth of the library was added after this comparison: most of its magnets, ordered alloys and semimetals, every crystal of over 24 atoms, and those with Pr, Nd or a noble gas.", "properties": {"work of separation": {"bar": "missed, with an error in a change of 1.18 J/m², against a bar of 0.45 and 1.44 for predicting no change", "least_change_taken_as_resolved": "1.45 J/m²"}, "contact potential": {"bar": "missed, with an error in a change of 0.41 eV, against a bar of 0.30 and 0.82 for predicting no change", "least_change_taken_as_resolved": "0.45 eV"}}}, "warnings": ["Nothing tests how far the two crystals would react in time, or whether this interface could be grown. Other faces, endings or oxygen contents can give very different values."], "substrate": {"formula": "TaN", "space_group": "P-6m2", "lattice_lengths_A": [2.931, 2.931, 2.881], "face": "(10-10)", "cells_in_the_ending": 1, "outer_planes_before_relaxing": "N, Ta at 0.8 Å, N at 2.5 Å", "on_the_relaxed_bare_face": "each element's outermost atom lies at a depth of 0.0 Å for N and 0.6 Å for Ta", "bare_work_function_eV": 5.47}, "film": {"formula": "Nb6C5", "space_group": "C2/m", "lattice_lengths_A": [5.478, 9.474, 5.469], "face": "(021)", "cells_in_the_ending": 1, "outer_planes_before_relaxing": "NbC, NbC at 0.7 Å, Nb at 1.0 Å, C at 1.4 Å", "on_the_relaxed_bare_face": "each element's outermost atom lies at a depth of 0.0 Å for Nb and 0.1 Å for C", "note": "The lattice lengths are the unstrained crystal's, and the bare levels the strained film's.", "bare_work_function_eV": 3.36}, "fit": "2 cells of Nb₆C₅(021) on 9 of TaN(10-10), with [11-2] along [0001], in 76.0 Å² and 178 atoms; the film is strained by +4.1% and −4.8% in the plane and +0.4% along its normal", "values": {"work_of_separation_J_per_m2": 2.38, "shortest_distance_across_A": 2.02, "contact_potential_eV": -2.11}, "standard_errors": {}, "definitions": {"work_of_separation_J_per_m2": "The energy to part the interface into two relaxed slabs, with the film still strained.", "shortest_distance_across_A": "The shortest distance between an atom of the substrate and one of the film.", "contact_potential_eV": "The film's work function less the substrate's, on the bare faces that join."}, "search": ["the learned potential PET-MAD, with D3's dispersion, relaxed 30 placings of 3 pairs of endings, and has a work of separation of 2.39 J/m² for this one", "TaN ends, before relaxing and in one cell of its face, in N, Ta at 0.8 Å, N at 2.5 Å", "Nb₆C₅ ends, before relaxing and in one cell of its face, in NbC, NbC at 0.7 Å, Nb at 1.0 Å, C at 1.4 Å"], "other_endings": ["in the same DFT with Nb₆C₅ ending in NbC, Nb at 0.5 Å, C at 0.8 Å, NbC at 1.3 Å, which ranks 0.21 J/m² behind: contact potential −2.03 eV and work of separation 2.40 J/m², with a bare work function of 3.44 eV for Nb₆C₅ and Nb–N nearest across (its joined cell's furthest atom, of N, moved 0.28 Å)", "in the same DFT with Nb₆C₅ ending in NbC, NbC at 1.0 Å, NbC at 1.6 Å, Nb at 2.0 Å, which ranks 0.39 J/m² behind: contact potential −1.55 eV and work of separation 2.23 J/m², with a bare work function of 3.92 eV for Nb₆C₅ and C–N nearest across (its joined cell's furthest atom, of C, moved 0.49 Å)"], "bonding": "shortest distance across 2.02 Å (Nb–N, the film's atom first); contacts within 1.17 times their covalent radii and 0.7 Å of both atoms' shortest: Nb–N 9.2 per nm² at 2.02–2.40 Å, C–Ta 2.6 per nm² at 2.61–2.83 Å, Nb–Ta 1.3 per nm² at 2.87 Å", "structure": {"cell_A": [[-8.642, 0.0, 0.0], [-2.881, -8.792, 0.0], [0.0, 0.0, 40.32]], "symbols": "Ta N Ta N Ta N Ta N Ta N Ta N Ta N Ta N Ta N Ta N Ta N Ta N Ta N Ta N Ta N Ta N Ta N Ta N Ta N Ta N Ta N Ta N Ta N Ta N Ta N Ta N Ta N Ta N Ta N Ta N Ta N Ta N Ta N Ta N Ta N Ta N Ta N Ta N Ta N Ta N Ta N Ta N Ta N Ta N Ta N Nb C Nb C Nb C Nb C Nb C Nb Nb C Nb C Nb C Nb C Nb C Nb Nb C Nb C Nb C Nb C Nb C Nb Nb C Nb C Nb C Nb C Nb C Nb Nb C Nb C Nb C Nb C Nb C Nb Nb C Nb C Nb C Nb C Nb C Nb Nb C Nb C Nb C Nb C Nb C Nb Nb C Nb C Nb C Nb C Nb C Nb", "substrate_atoms": 90, "positions_from_the_learned_potential_A": [[-8.64, -2.93, 7.35], [-7.2, -4.39, 8.19], [-8.64, -4.4, 9.87], [-7.2, -5.86, 10.72], [-8.64, -2.93, 12.4], [-7.2, -4.4, 13.25], [-8.64, -4.39, 14.93], [-7.2, -5.86, 15.71], [-8.62, -5.83, 17.45], [-7.18, -4.4, 18.12], [-11.52, -8.79, 7.35], [-7.2, -1.46, 8.19], [-8.64, -1.46, 9.87], [-7.2, -2.93, 10.72], [-8.64, -0.0, 12.4], [-7.2, -1.47, 13.25], [-8.64, -1.46, 14.97], [-7.19, -2.92, 15.76], [-8.63, -2.94, 17.48], [-7.25, -1.51, 18.24], [-5.76, -2.93, 7.35], [-4.32, -4.39, 8.19], [-5.76, -4.4, 9.87], [-4.32, -5.86, 10.72], [-5.76, -2.93, 12.4], [-4.32, -4.4, 13.25], [-5.76, -4.39, 14.93], [-4.32, -5.87, 15.75], [-5.76, -5.84, 17.46], [-4.35, -4.45, 18.2], [-8.64, -8.79, 7.35], [-4.32, -1.46, 8.19], [-5.76, -1.46, 9.87], [-4.32, -2.93, 10.72], [-5.76, -0.0, 12.4], [-4.32, -1.47, 13.25], [-5.76, -1.46, 14.97], [-4.34, -2.93, 15.78], [-5.77, -2.98, 17.53], [-4.29, -1.48, 18.27], [-8.64, -5.86, 7.35], [-7.2, -7.32, 8.19], [-8.64, -7.33, 9.87], [-4.32, -0.0, 10.72], [-8.64, -5.86, 12.4], [-7.2, -7.33, 13.25], [-8.64, -7.33, 14.96], [-4.32, -0.01, 15.8], [-5.79, -0.0, 17.65], [-7.19, -7.3, 18.03], [-2.88, -2.93, 7.35], [-1.44, -4.39, 8.19], [-2.88, -4.4, 9.87], [-10.09, -5.86, 10.72], [-2.88, -2.93, 12.4], [-1.44, -4.4, 13.25], [-2.88, -4.4, 14.94], [-10.08, -5.86, 15.76], [-2.89, -5.86, 17.49], [-10.07, -4.39, 18.26], [-5.76, -8.79, 7.35], [-1.44, -1.46, 8.19], [-2.88, -1.46, 9.87], [-1.44, -2.93, 10.72], [-2.88, -0.0, 12.4], [-1.44, -1.47, 13.25], [-2.88, -1.47, 14.96], [-1.45, -2.93, 15.77], [-2.91, -2.94, 17.48], [-1.46, -1.52, 18.25], [-5.76, -5.86, 7.35], [-4.32, -7.32, 8.19], [-5.76, -7.33, 9.87], [-1.44, -0.0, 10.72], [-5.76, -5.86, 12.4], [-4.32, -7.33, 13.25], [-5.76, -7.34, 14.94], [-1.43, -0.0, 15.82], [-5.75, -8.79, 17.52], [-4.31, -7.28, 18.23], [-2.88, -5.86, 7.35], [-10.08, -7.32, 8.19], [-2.88, -7.33, 9.87], [-7.2, -0.0, 10.72], [-2.88, -5.86, 12.4], [-10.08, -7.33, 13.25], [-2.87, -7.33, 14.97], [-10.08, -8.79, 15.84], [-2.89, -8.77, 17.58], [-10.09, -7.22, 18.26], [-1.99, -5.62, 32.97], [-9.48, -3.96, 32.81], [-8.16, -2.26, 32.41], [-3.79, -4.82, 32.4], [-2.5, -3.01, 31.86], [-1.15, -1.24, 31.73], [-11.27, -8.29, 31.34], [-4.31, -2.01, 31.13], [-8.63, -4.72, 30.85], [-7.42, -2.88, 30.56], [-3.26, -5.53, 30.24], [-9.19, -1.85, 29.56], [-7.92, -0.11, 29.38], [-3.79, -2.67, 29.06], [-2.4, -0.94, 28.8], [-6.89, -3.52, 28.58], [-2.63, -6.15, 28.19], [-9.9, -4.36, 27.83], [-8.63, -2.55, 27.59], [-7.22, -0.82, 27.36], [-3.11, -3.37, 27.03], [-1.85, -1.65, 26.8], [-4.88, -2.35, 26.1], [-9.39, -5.02, 25.86], [-8.15, -3.18, 25.54], [-6.74, -1.45, 25.3], [-2.59, -4.04, 25.06], [-1.22, -2.25, 24.71], [-8.47, -0.46, 24.33], [-4.33, -3.05, 24.1], [-2.92, -1.34, 23.85], [-7.44, -3.89, 23.53], [-6.2, -2.15, 23.33], [-9.17, -2.83, 22.67], [-7.93, -1.14, 22.33], [-3.92, -3.66, 22.04], [-2.46, -1.98, 21.81], [-1.18, -0.14, 21.57], [-5.57, -2.78, 21.1], [-9.91, -5.69, 20.17], [-8.6, -3.71, 20.62], [-7.21, -1.8, 20.39], [-2.89, -4.53, 20.48], [-1.67, -2.86, 20.05], [-4.87, -1.22, 32.97], [-6.6, -8.36, 32.81], [-5.28, -6.66, 32.41], [-6.67, -0.42, 32.4], [-8.26, -7.4, 31.86], [-6.91, -5.64, 31.73], [-5.51, -3.9, 31.34], [-10.07, -6.41, 31.13], [-2.87, -0.33, 30.85], [-4.54, -7.27, 30.56], [-6.14, -1.14, 30.24], [-6.31, -6.25, 29.56], [-5.04, -4.51, 29.38], [-9.55, -7.07, 29.06], [-8.16, -5.33, 28.8], [-4.01, -7.92, 28.58], [-5.51, -1.75, 28.19], [-7.02, -8.76, 27.83], [-5.75, -6.95, 27.59], [-4.34, -5.22, 27.36], [-8.87, -7.77, 27.03], [-7.62, -6.04, 26.8], [-10.64, -6.75, 26.1], [-3.63, -0.63, 25.86], [-5.27, -7.58, 25.54], [-3.86, -5.84, 25.3], [-8.35, -8.43, 25.05], [-6.98, -6.64, 24.7], [-5.6, -4.87, 24.33], [-10.1, -7.44, 24.07], [-8.68, -5.74, 23.84], [-4.56, -8.29, 23.51], [-3.34, -6.55, 23.3], [-6.31, -7.25, 22.67], [-5.06, -5.56, 22.31], [-9.66, -8.07, 22.0], [-8.27, -6.35, 21.79], [-6.93, -4.53, 21.58], [-2.68, -7.2, 21.1], [-4.12, -1.24, 20.38], [-5.78, -8.12, 20.63], [-4.28, -6.18, 20.3], [-5.86, -0.05, 20.13], [-7.48, -7.23, 20.03]], "relaxed_positions_A": [[-8.64, -2.93, 7.35], [-7.2, -4.39, 8.19], [-8.64, -4.4, 9.87], [-7.2, -5.86, 10.72], [-8.64, -2.93, 12.4], [-7.2, -4.4, 13.25], [-8.64, -4.4, 14.93], [-7.2, -5.87, 15.76], [-8.62, -5.84, 17.49], [-7.17, -4.37, 18.1], [-11.52, -8.79, 7.35], [-7.2, -1.46, 8.19], [-8.64, -1.46, 9.87], [-7.2, -2.93, 10.72], [-8.64, 0.0, 12.4], [-7.2, -1.47, 13.25], [-8.64, -1.45, 14.96], [-7.2, -2.91, 15.76], [-8.62, -2.94, 17.45], [-7.25, -1.51, 18.26], [-5.76, -2.93, 7.35], [-4.32, -4.39, 8.19], [-5.76, -4.4, 9.87], [-4.32, -5.86, 10.72], [-5.76, -2.93, 12.4], [-4.32, -4.4, 13.25], [-5.76, -4.39, 14.93], [-4.32, -5.87, 15.78], [-5.75, -5.82, 17.49], [-4.37, -4.38, 18.06], [-8.64, -8.79, 7.35], [-4.32, -1.46, 8.19], [-5.76, -1.46, 9.87], [-4.32, -2.93, 10.72], [-5.76, 0.0, 12.4], [-4.32, -1.47, 13.25], [-5.76, -1.45, 14.96], [-4.33, -2.92, 15.75], [-5.77, -2.96, 17.49], [-4.28, -1.5, 18.21], [-8.64, -5.86, 7.35], [-7.2, -7.32, 8.19], [-8.64, -7.33, 9.87], [-4.32, -0.0, 10.72], [-8.64, -5.86, 12.4], [-7.2, -7.33, 13.25], [-8.64, -7.33, 14.96], [-4.32, -0.01, 15.82], [-5.79, -0.02, 17.59], [-7.19, -7.33, 18.07], [-2.88, -2.93, 7.35], [-1.44, -4.39, 8.19], [-2.88, -4.4, 9.87], [-10.09, -5.86, 10.72], [-2.88, -2.93, 12.4], [-1.44, -4.4, 13.25], [-2.88, -4.4, 14.93], [-10.08, -5.86, 15.8], [-2.89, -5.82, 17.53], [-10.05, -4.36, 18.13], [-5.76, -8.79, 7.35], [-1.44, -1.46, 8.19], [-2.88, -1.46, 9.87], [-1.44, -2.93, 10.72], [-2.88, 0.0, 12.4], [-1.44, -1.47, 13.25], [-2.88, -1.46, 14.94], [-1.44, -2.92, 15.75], [-2.9, -2.94, 17.43], [-1.44, -1.56, 18.24], [-5.76, -5.86, 7.35], [-4.32, -7.32, 8.19], [-5.76, -7.33, 9.87], [-1.44, -0.0, 10.72], [-5.76, -5.86, 12.4], [-4.32, -7.33, 13.25], [-5.76, -7.34, 14.95], [-1.44, 0.0, 15.84], [-5.74, -8.81, 17.54], [-4.31, -7.28, 18.26], [-2.88, -5.86, 7.35], [-10.08, -7.32, 8.19], [-2.88, -7.33, 9.87], [-7.2, -0.0, 10.72], [-2.88, -5.86, 12.4], [-10.08, -7.33, 13.25], [-2.88, -7.33, 14.98], [-10.09, -8.78, 15.86], [-2.89, -8.79, 17.59], [-10.08, -7.22, 18.3], [-1.94, -6.04, 32.98], [-9.42, -4.38, 32.82], [-8.11, -2.68, 32.42], [-3.74, -5.24, 32.41], [-2.44, -3.43, 31.87], [-1.1, -1.66, 31.74], [-11.22, -8.71, 31.35], [-4.25, -2.43, 31.14], [-8.58, -5.14, 30.86], [-7.36, -3.3, 30.57], [-3.21, -5.95, 30.25], [-9.14, -2.27, 29.57], [-7.87, -0.53, 29.39], [-3.73, -3.09, 29.07], [-2.34, -1.36, 28.81], [-6.83, -3.94, 28.59], [-2.57, -6.57, 28.21], [-9.85, -4.78, 27.84], [-8.58, -2.97, 27.6], [-7.17, -1.24, 27.37], [-3.05, -3.79, 27.05], [-1.8, -2.07, 26.81], [-4.82, -2.77, 26.11], [-9.33, -5.45, 25.88], [-8.1, -3.6, 25.55], [-6.69, -1.87, 25.32], [-2.54, -4.47, 25.07], [-1.17, -2.68, 24.73], [-8.42, -0.9, 24.33], [-4.28, -3.48, 24.1], [-2.87, -1.78, 23.85], [-7.4, -4.32, 23.53], [-6.14, -2.59, 23.32], [-9.14, -3.27, 22.67], [-7.87, -1.57, 22.35], [-3.85, -4.1, 21.99], [-2.44, -2.41, 21.81], [-1.16, -0.6, 21.58], [-5.53, -3.18, 21.12], [-9.86, -6.05, 20.35], [-8.6, -4.09, 20.67], [-7.2, -2.22, 20.35], [-2.96, -4.95, 20.22], [-1.63, -3.19, 19.99], [-4.82, -1.64, 32.98], [-6.54, -8.78, 32.82], [-5.23, -7.08, 32.42], [-6.62, -0.84, 32.41], [-8.2, -7.82, 31.87], [-6.86, -6.06, 31.74], [-5.45, -4.32, 31.35], [-10.01, -6.83, 31.14], [-2.82, -0.75, 30.86], [-4.48, -7.7, 30.57], [-6.09, -1.56, 30.25], [-6.26, -6.67, 29.57], [-4.99, -4.93, 29.39], [-9.49, -7.49, 29.07], [-8.11, -5.75, 28.81], [-3.95, -8.34, 28.59], [-5.45, -2.17, 28.21], [-6.97, -9.18, 27.84], [-5.69, -7.37, 27.6], [-4.29, -5.64, 27.37], [-8.81, -8.19, 27.05], [-7.56, -6.47, 26.81], [-10.59, -7.17, 26.11], [-3.57, -1.05, 25.88], [-5.22, -8.0, 25.55], [-3.81, -6.26, 25.32], [-8.31, -8.86, 25.07], [-6.92, -7.06, 24.73], [-5.54, -5.28, 24.32], [-10.04, -7.87, 24.12], [-8.62, -6.16, 23.86], [-4.52, -8.73, 23.54], [-3.28, -7.01, 23.34], [-6.26, -7.68, 22.69], [-5.0, -5.97, 22.36], [-9.59, -8.48, 22.04], [-8.2, -6.77, 21.86], [-6.91, -4.96, 21.55], [-2.64, -7.61, 21.18], [-4.09, -1.61, 20.32], [-5.75, -8.53, 20.61], [-4.28, -6.69, 20.39], [-5.84, -0.38, 20.17], [-7.46, -7.57, 20.05]], "largest_force_eV_per_A": 0.071}, "run_times": ["structure search with the learned potential PET-MAD and D3 (178 atoms): 398 s on 16 vCPUs (AMD EPYC).", "r²SCAN+rVV10 relaxation of a slab in our DFT code, 7 runs (88 to 178 atoms): 50 to 1,249 s each on 16 vCPUs (AMD EPYC, Intel Xeon).", "r²SCAN+rVV10 single point of a slab in our DFT code, 7 runs (88 to 178 atoms): 40 to 419 s each on 16 vCPUs (AMD EPYC, Intel Xeon)."]}